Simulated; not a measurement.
{"formula": "Ti3SiC2", "space_group": "P6_3/mmc", "property": "the elastic constants, and the bulk, shear and Young's moduli", "method": {"name": "small strains, starting from the crystal as relaxed in AM05", "program": "VASP 6.6.1", "run_in": "AM05", "as_run": ["VASP strained the relaxed crystal, in AM05."], "in_general": "The cell is strained slightly along each independent direction, its atoms are relaxed, and the elastic constants are read from the stresses, in the ground state's own method and magnetic order. The moduli are Hill's means for a dense polycrystal at 0 K. They say how a perfect crystal gives at first, and nothing of when it yields or breaks. Our DFT code, VASP or ABINIT gives the forces and stresses, and our own scripts fit the constants to them. Outside our DFT code they also relax the atoms, and they correct VASP's stress for its cutoff."}, "notes": ["VASP strained the relaxed crystal, in AM05."], "structure": {"cell": {"a": 3.036, "c": 17.575}, "sites": [["Ti", "2a", 0, 0, 0], ["Ti", "4f", "1/3", "2/3", 0.1348], ["Si", "2b", 0, 0, 0.25], ["C", "4f", "1/3", "2/3", 0.5721]], "relaxed_in": "AM05", "starting_structure": "a measured one from the Crystallography Open Database"}, "values": {"bulk_modulus_in_GPa": 199, "shear_modulus_in_GPa": 152, "Young's_modulus_in_GPa": 363}, "notes_on_the_results": {"notes": ["Elastic constants in GPa (atoms relaxed under strains of about 2%, x along a and y in the plane of a and b): C₁₁ = 390, C₁₂ = 94.3, C₁₃ = 111, C₃₃ = 375, C₄₄ = 167.", "A polycrystal, by Hill's mean: bulk modulus 199 GPa, shear modulus 152 GPa, Young's modulus 363 GPa, Poisson's ratio 0.20."]}, "run_times": {"this_calculation": ["The learned potential PET-OMat, finite-difference Hessian to precondition DFT's relaxation, 4 runs (12 atoms): 13 to 16 s each on 4 vCPUs (Intel Xeon), summing to 58 s.", "VASP, AM05 relaxation in a fixed cell for the elastic constants, 4 runs (12 atoms, 1,444 k-points, 3 steps): 4.8 to 35 min each on 16 vCPUs, summing to 70 min.", "Together these used 19 vCPU-hours."]}}